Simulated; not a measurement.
{"formula": "PbSbS2Cl", "space_group": "P2_1/m", "property": "spin–orbit splittings at the band edges", "method": {"name": "r²SCAN with spin–orbit coupling", "program": "dft", "known_error": "In our tests on 11 semiconductors with no atom heavier than tellurium, r²SCAN's split-off energies were typically 5% under the measured ones (in Carrier and Wei, arXiv:cond-mat/0403409), while its gaps are usually too narrow, and its spin splittings have had only one test against measurement (Sakano et al., arXiv:1205.3005)."}, "notes": ["The bands, and so the gap, were made self-consistent with spin–orbit coupling, with no atom moved.", "The crystal has an inversion, which with time reversal keeps every level twofold, so no band's spins are split.", "Coordinates of k are in the reciprocal axes of the conventional cell."], "caution": "The crystal's structure or ground state is in some doubt; see the notes after the results.", "structure": {"cell": {"a": 5.704, "b": 5.485, "c": 9.175, "beta": 109.95}, "sites": [["Pb", "2e", 0.1757, 0.25, 0.4108], ["Sb", "2e", 0.203, 0.25, 0.9334], ["S", "2e", 0.8994, 0.25, 0.072], ["S", "2e", 0.9088, 0.25, 0.6745], ["Cl", "2e", 0.5905, 0.25, 0.3097]], "relaxed_in": "r²SCAN+rVV10", "starting_structure": "a calculated one from the Alexandria database"}, "values": {"r²SCAN_gap_without_the_coupling_eV": 1.59, "r²SCAN_gap_with_the_coupling_eV": 1.53, "valence_top_at": "near k = (0.51, 0, −0.05)", "conduction_bottom_at": "near k = (0.5, 0.34, −0.5)", "valence_spin_splitting_meV": 0, "valence_spin_splitting_coefficient_α_eV_Å": 0, "conduction_spin_splitting_meV": 0, "conduction_spin_splitting_coefficient_α_eV_Å": 0}, "ground_state": {"method": "r²SCAN+rVV10", "program": "dft", "energy_above_hull_meV_per_atom": 67, "magnetic_order": "none"}, "notes_on_the_results": {"notes": ["Without the coupling, neither edge is a threefold level that lies clear of the other bands, so no split-off energy is given.", "The remaining notes are on the crystal's structure and ground state.", "The crystal's relaxation moved far from the starting structure.", "Spin–orbit coupling narrows the gap in r²SCAN+rVV10 little, if at all. In our tests on such compounds of Pb, Bi or Po, that gap was typically 20 to 30% narrower than HSE06's, which may itself be too wide."]}, "run_times": {"this_property": ["r²SCAN single point, 2 runs (10 atoms): 14 s (36 k-points) and 23 s (168 k-points) on 4 vCPUs (Intel Xeon).", "r²SCAN single point with band energies, 3 runs (10 atoms, 36 k-points): from 22 s (bands at 64 k-points) to 27 s (bands at 56 k-points) on 4 vCPUs (Intel Xeon), summing to 74 s.", "r²SCAN+SOC single point with band energies (10 atoms, 36 k-points, with a search for the band edges over many further k-points): 12 s on 16 vCPUs (Intel Xeon).", "Together these used 11 vCPU-minutes."]}}